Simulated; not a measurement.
{"formula": "Ge4Se3S", "space_group": "P-1", "property": "Bader charges", "method": {"name": "r²SCAN+rVV10, with Bader's analysis of the density", "program": "our DFT code", "known_error": "In our tests on over 100 crystals, our DFT code's and VASP's mean charges of an element differed by 0.01 e in the median, and by about 0.3 e at most, in perchlorates, where our DFT code's match a calculation with all the electrons."}, "notes": ["Sites are numbered by element in the order of the structure's list, and are given only where an element's atoms differ by 0.05 e or more.", "A Bader charge is not an oxidation state: in a salt it's usually smaller, and in an alloy it also counts how the atoms share the space.", "Our own script averages the atoms' charges, and gives any maximum of the density on a bond between two like atoms of a non-metal or metalloid to those atoms.", "The remaining notes are on the crystal's structure and ground state.", "The gap in r²SCAN+rVV10 is typically 20 to 30% too narrow, by our tests."], "structure": {"cell": {"a": 5.877, "b": 5.877, "c": 11.481, "alpha": 101.78, "beta": 102.24, "gamma": 100.62}, "sites": [["Ge", "2i", 0.1279, 0.2457, 0.1247], ["Ge", "2i", 0.2415, 0.6162, 0.6207], ["Ge", "2i", 0.244, 0.8698, 0.3799], ["Ge", "2i", 0.3624, 0.255, 0.8678], ["Se", "2i", 0.2074, 0.6968, 0.1511], ["Se", "2i", 0.2975, 0.8065, 0.8499], ["Se", "2i", 0.3034, 0.2988, 0.3547], ["S", "2i", 0.1889, 0.2113, 0.6501]], "relaxed_in": "r²SCAN+rVV10", "starting_structure": "an ordered model of a disordered alloy, made by putting other elements into a structure from the Materials Project or the Crystallography Open Database and relaxing it with the learned potential PET-OMat"}, "values": {"mean_charges_e": {"Ge": 0.73, "Se": -0.68, "S": -0.86}, "charges_of_unlike_sites_e": {"Ge1": 0.68, "Ge2": 0.74, "Ge3": 0.74, "Ge4": 0.74}, "mean_basin_volumes_Å3": {"Ge": 19.5, "Se": 27.1, "S": 24.9}}, "ground_state": {"method": "r²SCAN+rVV10", "program": "our DFT code", "energy_above_hull_meV_per_atom": 31, "magnetic_order": "none"}, "run_times": {"this_property": ["Our DFT code, r²SCAN+rVV10 single point with Bader charges (16 atoms, 140 k-points): 30 s on 16 vCPUs (Intel Xeon)."]}}